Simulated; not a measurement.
{"formula": "Y4SnSbN", "space_group": "Cmcm", "property": "Mössbauer parameters", "of": {"nucleus": "119Sn"}, "method": {"name": "r²SCAN+rVV10", "program": "dft", "known_error": "In our tests its isomer shifts missed 27 measured ones by 0.12 mm/s on average, and its splittings were typically a quarter off, and too large for tin(II)."}, "notes": ["The parameters are for atoms at rest. Velocities are for the γ ray of 23.87 keV. The splitting has the sign of eQVzz, for the excited level's tabulated quadrupole moment Q of −132 mb (Stone, IAEA, INDC(NDS)-0833, 2021).", "The hyperfine field rests on the calculated magnetic order, leaves out its orbital and dipolar parts, and isn't given as a value. At Sb in Pd₂MnSb it was 15% too large (Phys. Rev. C 13, OSTI 7362589).", "The isomer shift is against CaSnO₃ or SnO₂, from the density at the nucleus by a straight line that is fitted to the measured shifts of 27 sites. How well it ranks similar crystals hasn't been tested.", "Spin–orbit coupling is left out, which can move the gradients at and beside Sn and Sb. In our tests it moved some heavy elements' by next to nothing, and Bi's in Bi₂Se₃ by over half.", "The gradients are those of the magnetic state, whose order, uneven filling of the orbitals or slight distortion can give a site a gradient or an asymmetry that the structure's symmetry forbids."], "caution": "The crystal's structure or ground state is in some doubt; see the notes after the results.", "values": {"sites": {"Sn": {"isomer_shift_mm_per_s": 1.7, "quadrupole_splitting_mm_per_s": 0.34, "Vzz_1e21_V_per_m2": -4.07, "asymmetry": 0.08, "Vzz_axis": "along b (towards a neighbouring Y)", "contact_hyperfine_field_T": null}}}, "structure": {"cell": {"a": 6.548, "b": 16.069, "c": 6.55}, "sites": [["Y", "4c", 0, 0.0863, 0.25], ["Y", "4c", 0, 0.4146, 0.25], ["Y", "8d", 0.25, 0.25, 0], ["Sn", "4c", 0, 0.608, 0.25], ["Sb", "4c", 0, 0.8915, 0.25], ["N", "4c", 0, 0.2498, 0.25]], "relaxed_in": "r²SCAN+rVV10", "starting_structure": "a calculated one from the Alexandria database"}, "ground_state": {"method": "r²SCAN+rVV10", "program": "dft", "energy_above_hull_meV_per_atom": 82, "magnetic_order": "ferromagnetic"}, "notes_on_the_results": {"notes": ["At Sn the calculation gives a contact hyperfine field of −12.5 T, counted as positive along the crystal's net spin moment.", "By Löwdin's projections, Sn's valence shell holds 1.35 s and 3.40 p electrons, of which the p orbital along the axis of Vzz holds 1.16 electrons, and the two across it 1.12 each on average. These counts move charge from anions to cations, so they compare only between sites with like neighbours, and to about 0.03 electron. In our tests an imbalance of under 0.2 electron followed the gradient poorly. In a few test crystals an s electron was worth about +3.6 mm/s of shift, and a p electron −0.4.", "The remaining notes are on the crystal's structure and ground state.", "DFT often gives a metal weak moments that the real one lacks, so this one's may not be real."]}, "run_times": {"this_property": ["r²SCAN+rVV10 single point with electric field gradients, 2 runs (14 atoms, spin-polarised): 48 s (560 k-points) and 65 s (270 k-points) on 16 vCPUs.", "r²SCAN+rVV10 single point (14 atoms, 270 k-points, spin-polarised): 35 s on 16 vCPUs (AMD EPYC).", "Together these used 39 vCPU-minutes."]}}